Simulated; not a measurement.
{"material": "amorphous Ta₃₃Ti₂₈Te₃₉ oxide", "family": "optical oxide films and glasses", "design": {"base": "Ta", "second": "Ti", "second_percent": 28, "third": "Te", "third_percent": 39, "fourth": null, "fourth_percent": 0}, "nominal_atomic_percent": {"O": 68.4, "Ta": 10.43, "Te": 12.32, "Ti": 8.85}, "method": "One cell of this glass, which learned potentials quenched from the melt and DFT then relaxed. One cell's values scatter about the glass's. Springs kept the hot anions from pairing. So fast a quench leaves more disorder than a real glass has, and the composition may really crystallise or unmix. VASP then calculated the cells in r²SCAN+rVV10 at one k-point, without spin. A cell counts as relaxed if no force is over 0.15 eV/Å. A learned potential proposes how the ions follow a strain or a field, and directions in which it slides are pinned. That can leave one cell's modulus a fifth too high. The moduli are Voigt's averages, an upper bound. Neighbours are counted within 1.32 times the cation's usual distance to its three nearest anions, and their means are over the cations. The mean bond length averages each kind of bond's median. The formation energy is from the elements' crystals and molecules, whose runs had their own cutoff and k-meshes, with no correction. The electrons' responses are plain r²SCAN's. The spectrum is of independent electrons on a finer mesh, with the empty bands raised by HSE06's shift. Tauc's line is fitted where α is 30,000 to 200,000 per cm, and no gap is given where it ends well below the cells' lowest transitions. The index is at 633 nm, from ε∞ in a finite field, with that spectrum's dispersion.", "check_against_measurements": {"summary": "Against measurements on dense films and bulk glasses of oxides and oxynitrides, this method's mean error, and its root-mean-square error in a change, were: density 1% low and 5% (45 cases); Young's modulus 18% low and 21% (29 cases); index 1% high and 3% (34 cases); dielectric constant κ 3% low and 37% (76 cases); Tauc gap 13% low and 23% (31 cases, and 1 with no value). Over amorphous materials of all sorts, they were 1% high and 2% for 50 bond lengths, and 1% high and 13% for 53 coordination numbers. No formation energy or thermal conductivity was compared.", "properties": {"density": {"bar": "met", "least_change_taken_as_resolved": "12%"}, "Young's modulus": {"bar": "missed, with an error in a change of 21% (23% among films), against a bar of 11% and 64% for predicting no change", "least_change_taken_as_resolved": "26%"}, "refractive index": {"bar": "missed, with an error in a change of 4.1% among films, against a bar of 3.5% and 19% for predicting no change", "least_change_taken_as_resolved": "7%"}, "dielectric constant κ": {"bar": "missed, with an error in a change of 37% (45% among films), against a bar of 15% and 90% for predicting no change", "least_change_taken_as_resolved": "57%"}, "Tauc gap": {"bar": "missed, with an error in a change of 23%, against a bar of 9% and 39% for predicting no change", "least_change_taken_as_resolved": "26%"}, "mean bond length": {"bar": "missed, with an error in a change of 2.7% among films, against a bar of 2% and 22% for predicting no change", "least_change_taken_as_resolved": "4%"}, "mean coordination number": {"bar": "missed, with an error in a change of 13% (15% among films), against a bar of 10% and 69% for predicting no change", "least_change_taken_as_resolved": "17%"}}}, "atoms_in_the_cell": {"O": 70, "Ta": 12, "Te": 12, "Ti": 8}, "density_g_per_cm3": 6.111, "youngs_modulus_gpa": 78.744, "mean_coordination": 5.062, "mean_bond_length_angstrom": 1.951, "formation_energy_ev_per_atom": -2.422, "bulk_modulus_gpa": 58.99, "shear_modulus_gpa": 30.819, "failures": [], "structure_from_the_learned_potential": {"cubic_cell_side_angstrom": 11.211, "positions_angstrom": {"O": [[2.721, 5.982, 8.215], [5.228, 2.327, 9.884], [10.104, 4.776, 3.424], [7.598, 7.9, 4.155], [8.57, 0.493, 1.205], [2.436, 1.684, 9.689], [7.594, 9.038, 0.616], [7.619, 5.204, 4.815], [9.205, 10.601, 3.403], [6.276, 4.275, 8.352], [7.145, 6.986, 9.88], [7.123, 0.229, 5.201], [5.441, 1.449, 7.049], [2.599, 10.187, 5.279], [9.443, 2.503, 4.689], [9.302, 0.703, 7.06], [7.46, 5.085, 0.439], [8.681, 6.57, 2.147], [0.15, 4.687, 10.767], [4.696, 8.511, 8.154], [1.891, 1.14, 7.033], [10.064, 7.0, 5.168], [4.937, 9.556, 0.179], [0.918, 7.674, 7.005], [7.833, 6.115, 7.316], [6.654, 2.029, 3.317], [7.047, 0.077, 10.411], [7.062, 10.554, 7.91], [1.006, 4.322, 2.084], [3.689, 8.3, 2.885], [5.288, 9.043, 5.132], [9.961, 2.512, 10.047], [10.643, 2.08, 2.407], [9.403, 8.346, 8.033], [4.607, 11.149, 9.284], [10.538, 5.914, 8.512], [2.425, 9.766, 8.506], [2.94, 5.951, 0.96], [5.594, 4.179, 2.231], [10.274, 9.407, 1.317], [1.54, 8.338, 1.34], [1.15, 3.564, 8.383], [1.086, 10.904, 2.292], [7.629, 2.11, 9.196], [3.212, 4.714, 3.215], [8.819, 9.458, 5.947], [9.393, 10.802, 9.457], [0.437, 1.07, 4.712], [0.041, 6.517, 1.441], [6.374, 9.733, 2.943], [6.007, 7.199, 1.686], [7.32, 2.933, 6.278], [8.627, 4.678, 9.492], [9.995, 3.534, 7.295], [2.64, 3.903, 6.119], [3.579, 7.602, 10.198], [5.03, 5.753, 6.571], [10.744, 0.559, 0.153], [2.594, 6.371, 5.395], [0.145, 9.558, 4.964], [0.291, 8.852, 9.965], [5.164, 4.738, 10.769], [3.37, 3.021, 0.711], [5.254, 3.602, 5.206], [2.439, 10.304, 10.963], [0.022, 10.197, 7.38], [7.255, 2.585, 0.478], [9.448, 7.199, 10.821], [5.122, 6.29, 4.136], [4.58, 0.638, 4.72]], "Ta": [[10.602, 4.036, 9.137], [6.145, 0.862, 8.663], [7.583, 7.061, 0.615], [5.417, 7.956, 3.37], [10.584, 8.46, 6.217], [6.677, 4.81, 6.525], [6.872, 3.903, 10.125], [8.881, 1.004, 10.584], [3.957, 4.979, 4.951], [7.803, 9.921, 4.336], [10.434, 0.085, 1.917], [8.813, 6.709, 8.871]], "Te": [[1.435, 5.847, 6.812], [11.137, 2.953, 4.013], [6.445, 10.511, 0.917], [1.854, 6.12, 2.468], [2.71, 2.66, 7.77], [10.471, 4.751, 1.316], [4.329, 10.407, 6.002], [2.594, 9.854, 1.688], [3.828, 1.458, 10.9], [7.312, 3.447, 2.23], [4.484, 6.721, 8.756], [0.856, 10.508, 9.232]], "Ti": [[4.213, 4.579, 1.066], [8.821, 10.316, 7.744], [10.965, 8.154, 0.355], [8.742, 6.344, 4.006], [3.831, 9.402, 9.769], [6.007, 1.752, 5.081], [9.03, 2.35, 6.448], [1.021, 11.043, 5.8]]}}, "structure_relaxed_by_dft": {"cubic_cell_side_angstrom": 11.225, "positions_angstrom": {"O": [[2.711, 6.01, 8.236], [5.241, 2.335, 9.916], [10.108, 4.759, 3.422], [7.599, 7.893, 4.173], [8.537, 0.453, 1.222], [2.436, 1.754, 9.744], [7.584, 9.055, 0.562], [7.629, 5.2, 4.795], [9.189, 10.6, 3.426], [6.316, 4.296, 8.367], [7.177, 6.976, 9.885], [7.144, 0.267, 5.201], [5.453, 1.455, 7.058], [2.625, 10.171, 5.249], [9.413, 2.501, 4.667], [9.28, 0.683, 7.072], [7.493, 5.093, 0.433], [8.724, 6.594, 2.14], [0.174, 4.655, 10.747], [4.689, 8.507, 8.18], [1.971, 1.093, 7.057], [10.073, 7.019, 5.164], [4.959, 9.575, 0.151], [0.899, 7.696, 7.029], [7.889, 6.108, 7.312], [6.643, 2.051, 3.306], [7.038, 0.085, 10.421], [7.037, 10.551, 7.931], [1.013, 4.335, 2.068], [3.717, 8.351, 2.877], [5.389, 9.145, 5.103], [9.961, 2.486, 10.043], [10.644, 2.066, 2.42], [9.414, 8.351, 8.035], [4.574, 11.197, 9.31], [10.577, 5.889, 8.517], [2.417, 9.766, 8.526], [2.976, 5.985, 1.008], [5.635, 4.224, 2.23], [10.26, 9.402, 1.328], [1.541, 8.372, 1.337], [1.127, 3.507, 8.329], [1.05, 10.895, 2.309], [7.624, 2.122, 9.207], [3.196, 4.726, 3.251], [8.826, 9.469, 5.954], [9.372, 10.8, 9.469], [0.428, 1.096, 4.787], [0.081, 6.51, 1.41], [6.429, 9.737, 2.889], [6.049, 7.2, 1.705], [7.321, 2.937, 6.285], [8.666, 4.678, 9.505], [9.967, 3.525, 7.28], [2.67, 3.866, 6.131], [3.591, 7.615, 10.247], [5.053, 5.739, 6.575], [10.71, 0.545, 0.169], [2.58, 6.369, 5.43], [0.146, 9.578, 4.967], [0.271, 8.897, 9.982], [5.193, 4.769, 10.779], [3.425, 3.041, 0.757], [5.268, 3.598, 5.184], [2.439, 10.318, 10.981], [0.026, 10.224, 7.393], [7.287, 2.59, 0.481], [9.484, 7.193, 10.828], [5.083, 6.315, 4.154], [4.573, 0.655, 4.739]], "Ta": [[10.61, 3.991, 9.109], [6.139, 0.866, 8.687], [7.613, 7.08, 0.606], [5.436, 7.958, 3.376], [10.576, 8.485, 6.217], [6.715, 4.821, 6.535], [6.902, 3.91, 10.138], [8.865, 0.991, 10.613], [3.949, 4.967, 5.004], [7.771, 9.929, 4.362], [10.41, 0.065, 1.945], [8.855, 6.704, 8.887]], "Te": [[1.416, 5.891, 6.85], [11.094, 2.998, 4.002], [6.448, 10.526, 0.92], [1.878, 6.097, 2.503], [2.726, 2.648, 7.78], [10.526, 4.77, 1.246], [4.325, 10.436, 5.992], [2.576, 9.888, 1.694], [3.83, 1.488, 10.934], [7.334, 3.455, 2.237], [4.465, 6.735, 8.808], [0.856, 10.53, 9.232]], "Ti": [[4.253, 4.614, 1.062], [8.796, 10.315, 7.772], [11.003, 8.176, 0.364], [8.756, 6.346, 3.998], [3.837, 9.426, 9.789], [6.004, 1.773, 5.084], [9.018, 2.319, 6.432], [1.039, 11.052, 5.8]]}}, "run_times": ["melt and quench on the learned potential PET-MAD-S 1.6 (with VASP's single points, to correct its pressure), 6 runs (98 to 102 atoms): 5,882 to 12,008 s each on 4 vCPUs (AMD EPYC).", "r²SCAN+rVV10 relaxation in VASP, 6 runs (98 to 102 atoms): 475 to 2,236 s each on 16 vCPUs (AMD EPYC, Intel Xeon).", "r²SCAN response to a field in VASP, 4 runs (98 atoms): 1,284 to 3,488 s each on 16 vCPUs (AMD EPYC, Intel Xeon).", "r²SCAN+rVV10 force constants in VASP, 4 runs (98 atoms): 560 to 815 s each on 16 vCPUs (AMD EPYC).", "r²SCAN+rVV10 elastic constants in VASP, 6 runs (98 to 102 atoms): 814 to 1,244 s each on 16 vCPUs (AMD EPYC, Intel Xeon).", "HSE06 levels in VASP, 4 runs (98 atoms): 233 to 327 s each on 16 vCPUs (AMD EPYC, Intel Xeon).", "r²SCAN optical spectrum in VASP, 4 runs (98 atoms): 548 to 748 s each on 16 vCPUs (AMD EPYC, Intel Xeon)."]}